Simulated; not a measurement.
{"formula": "Ba2MnPt3Sb4", "space_group": "P-4m2", "property": "Bader charges", "method": {"name": "r²SCAN+rVV10, with Bader's analysis of the density", "program": "our DFT code", "known_error": "In our tests on over 100 crystals, our DFT code's and VASP's mean charges of an element differed by 0.01 e in the median, and by about 0.3 e at most, in perchlorates, where our DFT code's match a calculation with all the electrons."}, "notes": ["Sites are numbered by element in the order of the structure's list, and are given only where an element's atoms differ by 0.05 e or more.", "A Bader charge is not an oxidation state: in a salt it's usually smaller, and in an alloy it also counts how the atoms share the space.", "Our own script averages the atoms' charges, and gives any maximum of the density on a bond between two like atoms of a non-metal or metalloid to those atoms.", "Electrons between the atoms, as in an electride, count as an atom's unless the density has a maximum there.", "The values leave out spin–orbit coupling.", "The remaining notes are on the crystal's structure and ground state.", "r²SCAN+rVV10 can give a metal moments that are too large, or that the real one lacks, and can choose the wrong order."], "caution": "The crystal's structure or ground state is in some doubt; see the notes after the results.", "structure": {"cell": {"a": 4.719, "c": 10.907}, "sites": [["Ba", "2g", 0, 0.5, 0.2503], ["Mn", "1a", 0, 0, 0], ["Pt", "1b", 0.5, 0.5, 0], ["Pt", "2g", 0, 0.5, 0.6184], ["Sb", "1c", 0.5, 0.5, 0.5], ["Sb", "1d", 0, 0, 0.5], ["Sb", "2g", 0, 0.5, 0.8683]], "relaxed_in": "r²SCAN+rVV10", "starting_structure": "a calculated one from the Alexandria database"}, "values": {"mean_charges_e": {"Ba": 1.29, "Mn": 0.67, "Pt": -1.08, "Sb": 0.0}, "charges_of_unlike_sites_e": {"Pt1": -1.01, "Pt2": -1.12, "Sb1": 0.37, "Sb2": 0.36, "Sb3": -0.36}, "mean_basin_volumes_Å3": {"Ba": 25.4, "Mn": 15.6, "Pt": 25.7, "Sb": 24.9}}, "ground_state": {"method": "r²SCAN+rVV10", "program": "our DFT code", "energy_above_hull_meV_per_atom": 45, "magnetic_order": "ferromagnetic", "kind_of_order_is_decided_in_this_method": false}, "notes_on_the_results": {"notes": ["The remaining notes are on the crystal's structure and ground state.", "The magnetic order is undecided, since the lowest states are too close to rank with confidence."]}, "run_times": {"this_property": ["Our DFT code, r²SCAN+rVV10 single point with Bader charges (10 atoms, 512 k-points, spin-polarised): 66 s on 16 vCPUs (AMD EPYC)."]}}